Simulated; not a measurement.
{"formula": "Rb2Pb2AsP", "space_group": "P3m1", "property": "orbital make-up of the electronic states", "method": {"name": "r²SCAN+rVV10, with Löwdin's projections of the states", "program": "our DFT code", "known_error": "In our tests on 61 crystals, our DFT code and VASP agreed within 0.05 eV on a centre and 1 point on a share nine times in ten, but another choice of orbitals often changes a share by 10 to 60% of itself, and typically moves a centre by 0.1 eV, or by 0.3 for an early metal's d and 0.7 for a metal's p."}, "notes": ["Our DFT code projects the states on free atoms' orbitals, made orthogonal by Löwdin's method, and our own script averages over energy, so counts and shares are approximate.", "A shell's centre is the mean energy of the middle 80% of its filled states, over all its element's atoms, and its marks are the means around their 10% and 90% points. Its count includes its share of the bonds, so a formally empty shell has one too.", "Energies are from the valence-band top, and states are counted down to −17 eV. A shell may have gaps between its marks, so its centre is a mean and needn't be a level. Weight in a distant band can pull a mark far out, and the centre too.", "The shares of the highest filled and the lowest empty state are means over any states that are degenerate with them. Those within 0.3 eV can differ, since a flatter band nearby can outweigh that state.", "The rest of the states lies in shells that aren't named, such as most elements' outer s, or in no orbital, as between the atoms. Most metals' empty p shells aren't projected on, so their neighbours' counts and shares take in part of that weight.", "These states are calculated without spin–orbit coupling, which would split Pb 6p and Rb 4p.", "The remaining notes are on the crystal's structure and ground state.", "Without spin–orbit coupling, the gap in r²SCAN+rVV10 of a compound of Pb, Bi or Po can be far wider than the real one, as it is in PbTe and Bi₂Te₃.", "With spin–orbit coupling a gap in r²SCAN+rVV10 is usually too narrow, so it needn't be nearer the real one than the gap without."], "values": {"filled_shells": {"Rb 4p": {"electrons_per_atom": 6.0, "centre_eV": -12.11, "lower_mark_eV": -12.4, "upper_mark_eV": -11.7}, "Pb 6s": {"electrons_per_atom": 1.7, "centre_eV": -8.11, "lower_mark_eV": -11.0, "upper_mark_eV": -4.2}, "Pb 6p": {"electrons_per_atom": 2.3, "centre_eV": null, "lower_mark_eV": null, "upper_mark_eV": -0.9}, "As 4s": {"electrons_per_atom": 1.7, "centre_eV": -9.98, "lower_mark_eV": -11.9, "upper_mark_eV": -6.5}, "As 4p": {"electrons_per_atom": 3.8, "centre_eV": -1.9, "lower_mark_eV": -5.4, "upper_mark_eV": -0.7}, "P 3p": {"electrons_per_atom": 3.9, "centre_eV": -2.01, "lower_mark_eV": -5.4, "upper_mark_eV": -0.8}}, "shares_within_0.3_eV_of_the_valence_band_top_percent": {"P 3p": 35, "As 4p": 30, "Pb 6p": 16, "Pb 6s": 8, "the rest": 10}, "shares_within_0.3_eV_of_the_conduction_band_bottom_percent": {"Pb 6p": 46, "P 3p": 11, "As 4p": 8, "Pb 6s": 6, "As 4s": 5, "the rest": 24}, "shares_of_the_highest_filled_state_percent": {"P 3p": 39, "As 4p": 31, "Pb 6s": 11, "Pb 6p": 11, "the rest": 7}, "shares_of_the_lowest_empty_state_percent": {"Pb 6p": 52, "As 4p": 8, "P 3p": 8, "As 4s": 7, "the rest": 24}}, "structure": {"cell": {"a": 4.242, "c": 12.967}, "sites": [["Rb", "1a", 0, 0, 0], ["Rb", "1b", "1/3", "2/3", 0.4932], ["Pb", "1c", "2/3", "1/3", 0.269], ["Pb", "1c", "2/3", "1/3", 0.7743], ["As", "1a", 0, 0, 0.6688], ["P", "1b", "1/3", "2/3", 0.1707]], "relaxed_in": "r²SCAN+rVV10", "starting_structure": "a calculated one from the Open Quantum Materials Database"}, "ground_state": {"method": "r²SCAN+rVV10", "program": "our DFT code", "energy_above_hull_meV_per_atom": 15, "magnetic_order": "none"}, "notes_on_the_results": {"notes": ["Part of Pb 6p lies far down, among the s bands, which pull its lower mark down to −8.8 eV, and can pull its centre too, which comes out at −2.55 eV, so neither is given as a value.", "The highest energy at which Rb 4p holds most of the states is −11.86 eV, and the next band begins 0.10 eV above that."]}, "run_times": {"this_property": ["Our DFT code, r²SCAN+rVV10 single point with density of states (6 atoms, 192 k-points, 1,125-point k-mesh for the density of states): 36 s on 16 vCPUs (Intel Xeon)."]}}